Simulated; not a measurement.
{"formula": "C2H12F5N6Sb", "space_group": "C2/m", "property": "orbital make-up of the electronic states", "method": {"name": "r²SCAN+rVV10, with Löwdin's projections of the states", "program": "our DFT code", "known_error": "In our tests on 61 crystals, our DFT code and VASP agreed within 0.05 eV on a centre and 1 point on a share nine times in ten, but another choice of orbitals often changes a share by 10 to 60% of itself, and typically moves a centre by 0.1 eV, or by 0.3 for an early metal's d and 0.7 for a metal's p."}, "notes": ["Our DFT code projects the states on free atoms' orbitals, made orthogonal by Löwdin's method, and our own script averages over energy, so counts and shares are approximate.", "A shell's centre is the mean energy of the middle 80% of its filled states, over all its element's atoms, and its marks are the means around their 10% and 90% points. Its count includes its share of the bonds, so a formally empty shell has one too.", "Energies are from the valence-band top, and states are counted down to −12 eV, or −17 for Sb 5s. A shell may have gaps between its marks, so its centre is a mean and needn't be a level. Weight in a distant band can pull a mark far out, and the centre too.", "The shares of the highest filled and the lowest empty state are means over any states that are degenerate with them. Those within 0.3 eV can differ, since a flatter band nearby can outweigh that state.", "The rest of the states lies in shells that aren't named, such as most elements' outer s, or in no orbital, as between the atoms.", "These states are calculated without spin–orbit coupling, which would split Sb 5p.", "The remaining notes are on the crystal's structure and ground state.", "In a crystal of molecules, the gap in r²SCAN+rVV10 was typically 35 to 45% narrower than by G₀W₀ in our tests."], "caution": "Some of these results are doubtful; see the notes after them.", "values": {"filled_shells": {"Sb 5s": {"electrons_per_atom": 1.6, "centre_eV": -4.92, "lower_mark_eV": -8.3, "upper_mark_eV": -0.1}, "Sb 5p": {"electrons_per_atom": 1.2, "centre_eV": -3.44, "lower_mark_eV": -5.2, "upper_mark_eV": -0.1}, "C 2p": {"electrons_per_atom": 1.8, "centre_eV": -6.08, "lower_mark_eV": -8.7, "upper_mark_eV": -4.6}, "N 2p": {"electrons_per_atom": 4.2, "centre_eV": -4.93, "lower_mark_eV": -9.3, "upper_mark_eV": -0.5}, "H 1s": {"electrons_per_atom": 0.5, "centre_eV": -7.38, "lower_mark_eV": -10.1, "upper_mark_eV": -6.0}, "F 2p": {"electrons_per_atom": 5.6, "centre_eV": -3.15, "lower_mark_eV": -5.4, "upper_mark_eV": -2.0}}, "shares_within_0.3_eV_of_the_valence_band_top_percent": {"N 2p": 35, "F 2p": 29, "Sb 5s": 21, "Sb 5p": 11, "H 1s": 1, "the rest": 2}, "shares_within_0.3_eV_of_the_conduction_band_bottom_percent": {"Sb 5p": 28, "H 1s": 13, "N 2p": 11, "C 2p": 11, "F 2p": 6, "Sb 5s": 2, "the rest": 29}, "shares_of_the_highest_filled_state_percent": {"F 2p": 37, "Sb 5s": 29, "N 2p": 17, "Sb 5p": 14, "the rest": 2}, "shares_of_the_lowest_empty_state_percent": {"Sb 5p": 19, "H 1s": 18, "N 2p": 11, "C 2p": 9, "F 2p": 5, "Sb 5s": 2, "the rest": 36}}, "structure": {"cell": {"a": 15.875, "b": 8.418, "c": 9.466, "beta": 124.34}, "sites": [["Sb", "4i", 0.1542, 0, 0.1245], ["C", "4i", 0.1858, 0, 0.6452], ["C", "4i", 0.4905, 0, 0.1966], ["N", "4i", 0.2141, 0, 0.8078], ["N", "4i", 0.4209, 0, 0.7875], ["N", "8j", 0.0537, 0.3626, 0.8119], ["N", "8j", 0.171, 0.1372, 0.5647], ["H", "8j", 0.0177, 0.2615, 0.8068], ["H", "8j", 0.1127, 0.3947, 0.2226], ["H", "8j", 0.1219, 0.3586, 0.8257], ["H", "8j", 0.155, 0.1394, 0.4445], ["H", "8j", 0.1876, 0.2403, 0.6302], ["H", "8j", 0.2339, 0.1045, 0.872], ["F", "4i", 0.2627, 0, 0.3677], ["F", "8j", 0.1017, 0.1714, 0.2174], ["F", "8j", 0.2543, 0.1686, 0.1347]], "relaxed_in": "r²SCAN+rVV10", "starting_structure": "a measured one from the Crystallography Open Database"}, "ground_state": {"method": "r²SCAN+rVV10", "program": "our DFT code", "energy_above_hull_meV_per_atom": 7, "magnetic_order": "none"}, "notes_on_the_results": {"notes": ["What a shell has below the lowest energy that is counted, as in the 2s bands of N, O and F, is left out, so its count can be short. That limit may run through a band here, so the marks and centres of H 1s may depend on it.", "The remaining notes are on the crystal's structure and ground state.", "Its volume ends 7% smaller than in the measured structure from which it began. The calculation leaves out thermal and zero-point expansion."]}, "run_times": {"this_property": ["Our DFT code, r²SCAN+rVV10 single point with density of states (52 atoms, 4×4×4 k-mesh, 8×8×8 k-mesh for the density of states): 97 s on 16 vCPUs (AMD EPYC)."]}}